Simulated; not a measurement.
{"formula": "Sr2PtCu", "space_group": "Amm2", "property": "electric field gradients and quadrupole couplings", "method": {"name": "r²SCAN", "program": "dft", "known_error": "These runs use's own PAW data, which differ from the ground state's."}, "notes": ["The gradients are for atoms at rest. Vzz is the tensor's principal value of largest size. A coupling is the size of eQVzz/h, for the isotope's tabulated quadrupole moment Q (Stone, IAEA, INDC(NDS)-0833, 2021). A site's number counts its element's sites in the structure's order.", "Spin–orbit coupling is left out, which can move the gradients at and beside Pt. In our tests it moved some heavy elements' by next to nothing, and Bi's in Bi₂Se₃ by over half.", "We haven't compared a gradient at Pt with measurement, so the known error doesn't cover it."], "caution": "Some of these results are doubtful; see the notes after them.", "values": {"sites": {"Sr1": {"Vzz_1e21_V_per_m2": 3.23, "asymmetry": 0.1, "isotope": "87Sr", "quadrupole_coupling_size_MHz": 23.9, "highest_NQR_line_MHz": 3.97}, "Sr2": {"Vzz_1e21_V_per_m2": -3.52, "asymmetry": 0.78, "isotope": "87Sr", "quadrupole_coupling_size_MHz": 25.9, "highest_NQR_line_MHz": 4.1}, "Pt": {"Vzz_1e21_V_per_m2": 14.7, "asymmetry": 0.51, "Vzz_axis": "along b"}, "Cu": {"Vzz_1e21_V_per_m2": -4.52, "asymmetry": 0.93, "isotope": "63Cu", "quadrupole_coupling_size_MHz": 24.0, "highest_NQR_line_MHz": 13.6}}}, "structure": {"cell": {"a": 4.41, "b": 4.378, "c": 11.221}, "sites": [["Sr", "2a", 0, 0, 0], ["Sr", "2b", 0.5, 0, 0.2809], ["Pt", "2a", 0, 0, 0.7022], ["Cu", "2b", 0.5, 0, 0.5847]], "relaxed_in": "r²SCAN", "starting_structure": "a calculated one from the Alexandria database"}, "ground_state": {"method": "r²SCAN", "program": "dft", "energy_above_hull_meV_per_atom": 10, "magnetic_order": "none"}, "notes_on_the_results": {"notes": ["By Löwdin's projections in the DFT code, Pt's d orbitals hold 9.24 electrons, and dxy + dx²−y² − (dxz + dyz)/2 − dz² is −0.03, with z along the axis of Vzz. These counts move charge from anions to cations, so they compare only between sites with like neighbours, and to about 0.03 electron. A positive imbalance makes Vzz more positive, but uneven p orbitals, which aren't counted, often outweigh it.", "The gradient at Pt is what is left of large parts that cancel.", "At Sr1, Sr2 and Cu, a coarser mesh of k-points may change the gradient by up to a quarter, or by 0.04 × 10²¹ V/m² where it is small.", "Where the asymmetry is near 1, Vzz's sign and axis say little.", "The remaining notes are on the crystal's structure and ground state.", "Another structure of this formula, one from OQMD in space group P2_1/m, lies 8 meV per atom below the crystal."]}, "run_times": {"this_property": ["r²SCAN single point with electric field gradients (4 atoms, 9,438 k-points): 5.2 min on 4 vCPUs (Intel Xeon).", "r²SCAN single point with electric field gradients on a coarser k-mesh as a check (4 atoms, 3,840 k-points): 2.7 min on 4 vCPUs (Intel Xeon).", "r²SCAN single point (4 atoms, 1,944 k-points): 60 s on 4 vCPUs (AMD EPYC).", "Together these used 36 vCPU-minutes."]}}